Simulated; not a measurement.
{"formula": "Sc6Ru5Sb", "space_group": "Immm", "property": "optical response and colour of a metal", "method": {"name": "r²SCAN", "program": "dft", "known_error": "In our tests on 21 metals, its reflectance near 633 nm missed the measured one by 4 percentage points in the median, but by 19 to 28 in copper, TiN and AuAl₂, and in an earlier test by 38 in VN."}, "notes": ["The spectrum is that of independent particles, without local fields or spin–orbit coupling. The free electrons' damping isn't calculated, but taken as 0.1 eV. The transitions between bands are smeared by 0.1 eV, and their lifetimes, which would smooth peaks and dips, are left out.", "A reflectance is a flat surface's at normal incidence, and the colour is that of its mirror reflection in daylight. They and ε are means over polarisations. The film is free-standing and has that mean ε, and the sunlight is AM1.5G. The sphere is far smaller than the wavelength, and a value for a range is a mean over photon energy. The dip is the lowest clear local minimum from 390 to 750 nm, and its place is only rough.", "The lowest plasmon is taken as the first energy at which ε₁ rises through zero with an ε₂ under 2, or under 5 if that zero is sharp. The strongest peak of energy loss can lie far higher. Over 8 eV ε₁ often grazes zero, so the plasmon can be many eV wide, and another zero could have counted. Its energy hasn't been tested against measurement."], "values": {"unscreened_plasma_energy_of_free_electrons_eV": 3.96, "least_unscreened_plasma_energy_over_polarisations_eV": 2.61, "polarisation_of_plasmon_and_onset": "along b", "lowest_plasmon_eV": 12.85, "interband_onset_eV": null, "reflectance_percent": {"450 nm": 43, "550 nm": 45, "633 nm": 48, "650 nm": 48}, "permittivity_at_633_nm": {"ε1": 1.3, "ε2": 15}, "dip_in_reflectance": {"wavelength_nm": 480, "reflectance_percent": 42}, "interband_ε2": {"0.5 eV": 74, "0.75 eV": 49, "1 eV": 38, "1.25 eV": 28, "1.5 eV": 21, "2 eV": 15, "3 eV": 16, "5 eV": 12}, "colour_CIELAB": {"L*": 73, "a*": 2, "b*": 3, "C*": 3}, "sunlight_absorbed_by_an_opaque_piece_percent": 44, "daylight_through_a_10_nm_film_percent": 30, "width_of_hyperbolic_range_eV": 0.0, "absorption_of_a_small_sphere_in_water_um2_per_um3": {"400 to 700 nm": 14, "700 to 1350 nm": 5.9}, "mean_interband_ε2_from_800_to_2500_nm": 39}, "structure": {"cell": {"a": 4.551, "b": 6.655, "c": 13.619}, "sites": [["Sc", "4g", 0, 0.2242, 0], ["Sc", "8l", 0, 0.263, 0.3259], ["Ru", "2b", 0, 0.5, 0.5], ["Ru", "4i", 0, 0, 0.1682], ["Ru", "4j", 0.5, 0, 0.3387], ["Sb", "2c", 0.5, 0.5, 0]], "relaxed_in": "r²SCAN", "starting_structure": "a calculated one from the Alexandria database"}, "ground_state": {"method": "r²SCAN", "program": "dft", "energy_above_hull_meV_per_atom": 0, "magnetic_order": "none"}, "notes_on_the_results": {"notes": ["The free electrons' plasma energy is 3.96 eV (3.0 along a, 5.6 along b and 2.6 along c). The plasmon is given for light polarised along b, where the crystal conducts best. That polarisation's ε₁ first rises through zero at 2.21 eV, but with an ε₂ of 12 that is too damped to count as a plasmon. The lowest zero that is sharp, or has little loss, is the plasmon at 12.85 eV.", "Up to 8 eV, the mean ε₂ of the transitions between bands has a local peak of 19 at 3.8 eV. For light polarised along b, the ε₂ of the transitions between bands is already over 1 at 0.3 eV, the lowest energy that is looked at, so no onset is given. A clear window, in which it stays under 1 just above the plasmon, is looked for only where the plasmon lies under 5 eV.", "At 633 nm, by axis, ε is 2.2 + 12i along a, −2.9 + 16i along b and 4.6 + 16i along c. Depending on the polarisation, it reflects 43% along a, 54% along b and 46% along c, a contrast of 11 points.", "The absorption of a small sphere of it in water has no strong, clear peak between 0.5 and 5 eV, but rises to 44 μm² per μm³ by 5 eV. The sphere's plasmon needs ε₁ near −3.5 and a small ε₂.", "From 0.3 eV, the lowest energy that is looked at, to 0.81 eV, ε₁ is negative for one polarisation and positive for another, and that is the widest of several such stretches. But to count as hyperbolic it has to be larger in size than ε₂ in both, and no such range is 0.05 eV wide. Within that stretch it comes nearest at 0.35 eV, where ε is 12 + 147i along a, −213 + 95i along b and 12 + 117i along c."]}, "run_times": {"this_property": ["r²SCAN single point with independent-particle optics (12 atoms, 320 k-points, 160-point k-mesh for the optics, 199 bands, k·p interpolation between the k-points): 3.5 min on 4 vCPUs (AMD EPYC)."]}}